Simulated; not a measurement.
{"formula": "MoFe14Ga", "space_group": "Cmmm", "property": "plasma frequency and Fermi velocity", "method": {"name": "r²SCAN", "program": "The DFT code and BoltzTraP2 26.3.1", "known_error": "In our tests on 28 metals, its plasma frequencies missed the measured ones by 13% in the median and were mostly too high, most of all in the magnets Fe and FeSn, at 1.7 and 2.6 times the measured."}, "notes": ["BoltzTraP2 interpolated the bands from 455 irreducible k-points. The sums over the Fermi surface are at 300 K, without spin–orbit coupling. The plasma frequency is Drude's, unscreened. All electrons are taken to have one mean free path λ, which isn't calculated. Correlations that make electrons heavier are left out.", "These are the figures of the magnetic order that is given, and can change much with that order.", "The remaining notes are on the crystal's structure and ground state.", "r²SCAN puts the magnetic metals Cr, Fe and Co too low in energy beside many of their compounds, so one that has been made can seem unstable, most of all where that element is among its competing phases.", "r²SCAN can give a metal moments that are too large, or that the real one lacks, and can choose the wrong order."], "structure": {"cell": {"a": 5.828, "b": 8.135, "c": 8.141}, "sites": [["Mo", "2a", 0, 0, 0], ["Fe", "2c", 0.5, 0, 0.5], ["Fe", "2d", 0, 0, 0.5], ["Fe", "4e", 0.25, 0.25, 0], ["Fe", "4f", 0.25, 0.25, 0.5], ["Fe", "8n", 0, 0.252, 0.2507], ["Fe", "8o", 0.2479, 0, 0.2572], ["Ga", "2b", 0.5, 0, 0]], "relaxed_in": "r²SCAN", "starting_structure": "a calculated one from the Alexandria database"}, "values": {"plasma_frequency_eV": 3.25, "rms_fermi_velocity_1e5_m_per_s": 3.14, "resistivity_times_mean_free_path_1e-16_ohm_m2": 17.0, "lowest_plasma_frequency_eV": 2.44, "highest_plasma_frequency_eV": 3.59, "resistivity_times_mean_free_path_along_best_axis_1e-16_ohm_m2": 12.8, "resistivity_times_mean_free_path_along_worst_axis_1e-16_ohm_m2": 28.4, "spin_polarisation_of_current_percent": 37}, "ground_state": {"method": "r²SCAN", "program": "dft", "energy_above_hull_meV_per_atom": 51, "magnetic_order": "ferrimagnetic"}, "notes_on_the_results": {"notes": ["The plasma frequency is 3.59 eV along a, 3.58 along b and 2.44 along c, with a root mean square of 3.25.", "The resistivity times λ is 12.8 × 10⁻¹⁶ Ω m² along a, 15.7 along b and 28.4 along c, with a harmonic mean of 17.0.", "The mean plasma frequency is 2.69 eV for the majority spin and 1.83 eV for the minority spin, which add in squares. In these sums the two spins have 0.19 and 0.30 states per eV and atom, with root-mean-square velocities of 4.16 and 2.26 × 10⁵ m/s. With one relaxation time, the current's spin polarisation is 37%, in favour of the majority spin."]}, "run_times": {"this_property": ["r²SCAN single point with band energies, 8 runs (16 atoms, 1,024 k-points, spin-polarised): from 48 s (bands at 227 k-points) to 3.7 min (bands at 160 k-points) on 16 vCPUs, summing to 14 min.", "BoltzTraP2, band interpolation and Boltzmann transport, 3 runs (16 atoms, 25 bands): from 6 s (78 irreducible k-points) to 6 s (455 irreducible k-points) on 4 vCPUs (AMD EPYC), summing to 18 s.", "Together these used 3.7 vCPU-hours."]}}